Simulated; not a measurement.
{"formula": "RuSiP3O11", "space_group": "R-3c", "property": "orbital make-up of the electronic states", "method": {"name": "r²SCAN, with Löwdin's projections of the states", "program": "our DFT code", "known_error": "In our tests on 61 crystals, our DFT code and VASP agreed within 0.05 eV on a centre and 1 point on a share nine times in ten, but another choice of orbitals often changes a share by 10 to 60% of itself, and typically moves a centre by 0.1 eV, or by 0.3 for an early metal's d and 0.7 for a metal's p."}, "notes": ["Our DFT code projects the states on free atoms' orbitals, made orthogonal by Löwdin's method, and our own script averages over energy, so counts and shares are approximate.", "A shell's centre is the mean energy of the middle 80% of its filled states, over all its element's atoms, and its marks are the means around their 10% and 90% points. Its count includes its share of the bonds, so a formally empty shell has one too.", "Energies are from the valence-band top, and states are counted down to −12 eV. A shell may have gaps between its marks, so its centre is a mean and needn't be a level. Weight in a distant band can pull a mark far out, and the centre too.", "The shares of the highest filled and the lowest empty state are means over any states that are degenerate with them. Those within 0.3 eV can differ, since a flatter band nearby can outweigh that state.", "The rest of the states lies in shells that aren't named, such as most elements' outer s, or in no orbital, as between the atoms. Most metals' empty p shells aren't projected on, so their neighbours' counts and shares take in part of that weight.", "The remaining notes are on the crystal's structure and ground state.", "r²SCAN can choose the wrong magnetic order, or give one to a crystal that really has none."], "caution": "Some of these results are doubtful; see the notes after them.", "structure": {"cell": {"a": 8.275, "c": 39.4}, "sites": [["Ru", "12c", 0, 0, 0.1588], ["Si", "12c", 0, 0, 0.04], ["P", "36f", 0.0012, 0.2956, 0.2865], ["O", "6b", 0, 0, 0], ["O", "18e", 0.2104, 0, 0.25], ["O", "36f", 0.0484, 0.2048, 0.5532], ["O", "36f", 0.0884, 0.2241, 0.8727], ["O", "36f", 0.096, 0.2315, 0.1891]], "relaxed_in": "r²SCAN", "starting_structure": "a calculated one from the Materials Project"}, "values": {"filled_shells": {"Ru 4d": {"electrons_per_atom": 6.2, "centre_eV": -2.28, "lower_mark_eV": -7.6, "upper_mark_eV": -0.1}, "Si 3p": {"electrons_per_atom": 0.8, "centre_eV": -8.64, "lower_mark_eV": -11.0, "upper_mark_eV": -5.3}, "P 3p": {"electrons_per_atom": 1.0, "centre_eV": -7.85, "lower_mark_eV": -10.5, "upper_mark_eV": -4.3}, "O 2p": {"electrons_per_atom": 4.8, "centre_eV": -5.6, "lower_mark_eV": -9.2, "upper_mark_eV": -3.3}}, "shares_within_0.3_eV_of_the_valence_band_top_percent": {"Ru 4d": 79, "O 2p": 17, "P 3p": 1, "the rest": 3}, "shares_within_0.3_eV_of_the_conduction_band_bottom_percent": {"Ru 4d": 82, "O 2p": 14, "P 3p": 2, "the rest": 2}, "shares_of_the_highest_filled_state_percent": {"Ru 4d": 76, "O 2p": 21, "the rest": 3}, "shares_of_the_lowest_empty_state_percent": {"Ru 4d": 81, "O 2p": 14, "P 3p": 2, "the rest": 2}}, "ground_state": {"method": "r²SCAN", "program": "our DFT code", "energy_above_hull_meV_per_atom": 19, "magnetic_order": "antiferromagnetic", "kind_of_order_is_decided_in_this_method": false}, "notes_on_the_results": {"notes": ["What a shell has below the lowest energy that is counted, as in the 2s bands of N, O and F, is left out, so its count can be short. That limit may run through a band here, so the marks and centres of Si 3p and P 3p may depend on it.", "The remaining notes are on the crystal's structure and ground state.", "The magnetic order is undecided, since the lowest states are too close to rank with confidence.", "Without a U, the gap in r²SCAN of a compound with moments on an open d shell can be several times too narrow.", "The ground state leaves out spin–orbit coupling, which is strong on Ru, and can change or remove the moments, and with them the order and any gap."]}, "run_times": {"this_property": ["Our DFT code, r²SCAN single point with density of states (64 atoms, 4×4×4 k-mesh, 8×8×8 k-mesh for the density of states, spin-polarised): 23 min on 16 vCPUs (AMD EPYC)."]}}